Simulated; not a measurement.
{"formula": "La2Zn2Sn", "space_group": "P4/mbm", "property": "Bader charges", "method": {"name": "r²SCAN, with Bader's analysis of the density", "program": "our DFT code", "known_error": "In our tests on over 100 crystals, our DFT code's and VASP's mean charges of an element differed by 0.01 e in the median, and by about 0.3 e at most, in perchlorates, where our DFT code's match a calculation with all the electrons."}, "notes": ["A Bader charge is not an oxidation state: in a salt it's usually smaller, and in an alloy it also counts how the atoms share the space.", "Our own script averages the atoms' charges, and gives any maximum of the density on a bond between two like atoms of a non-metal or metalloid to those atoms.", "Electrons between the atoms, as in an electride, count as an atom's unless the density has a maximum there.", "The values leave out spin–orbit coupling."], "structure": {"cell": {"a": 7.333, "c": 4.773}, "sites": [["La", "4g", 0.1748, 0.6748, 0], ["Zn", "4h", 0.3789, 0.8789, 0.5], ["Sn", "2b", 0, 0, 0.5]], "relaxed_in": "r²SCAN", "starting_structure": "a calculated one from the Alexandria database"}, "values": {"mean_charges_e": {"La": 1.2, "Zn": -0.7, "Sn": -1.01}, "mean_basin_volumes_Å3": {"La": 25.2, "Zn": 21.7, "Sn": 34.3}}, "ground_state": {"method": "r²SCAN", "program": "our DFT code", "energy_above_hull_meV_per_atom": 77, "magnetic_order": "none"}, "run_times": {"this_property": ["Our DFT code, r²SCAN single point with Bader charges (10 atoms, 350 k-points): 54 s on 4 vCPUs (Intel Xeon)."]}}